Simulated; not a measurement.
{"formula": "NaCu(SO4)F", "space_group": "C2/c", "property": "a calculation that gave no result", "of": {"calculation": "magnetocrystalline anisotropy", "settings": {"functional": "r2SCAN", "self-consistent": false}}, "method": {"name": "magnetocrystalline anisotropy, for the crystal as relaxed in r²SCAN+U (U = 3 eV on Cu)", "program": "dft"}, "notes": ["The remaining notes are on the crystal's structure and ground state.", "In our tests on ten oxides and oxychlorides of divalent Cu, the gap in r²SCAN with a U missed measured ones by 0.4 eV on average, and was from 1.0 too narrow to 0.4 too wide.", "r²SCAN+U can choose the wrong magnetic order, or give one to a crystal that really has none."], "structure": {"cell": {"a": 6.757, "b": 8.529, "c": 6.852, "beta": 110.08}, "sites": [["Na", "4e", 0, 0.3495, 0.25], ["Cu", "4a", 0, 0, 0], ["S", "4e", 0, 0.6963, 0.25], ["O", "8f", 0.1139, 0.2009, 0.6452], ["O", "8f", 0.1511, 0.4031, 0.9063], ["F", "4e", 0, 0.0929, 0.25]], "relaxed_in": "r²SCAN+U (U = 3 eV on Cu)", "starting_structure": "a calculated one from the Materials Project"}, "ground_state": {"method": "r²SCAN+U", "program": "dft", "energy_above_hull_meV_per_atom": 0, "magnetic_order": "antiferromagnetic"}, "notes_on_the_results": {"notes": ["The anisotropy is not settled, since second variation couldn't be solved, and self-consistent runs alone aren't made for an order of so low a symmetry. The finest k-mesh has 63 points, with a smearing of 0.05 eV."]}, "run_times": {"this_calculation": ["r²SCAN single point with force-theorem magnetic anisotropy, stopped by an error (16 atoms, 63 k-points, spin-polarised): 39 s on 16 vCPUs (AMD EPYC).", "r²SCAN single point (16 atoms, 63 k-points, spin-polarised): 17 s on 16 vCPUs (AMD EPYC).", "pymatgen, Ewald sums of magnetic dipoles: 1 s on 4 vCPUs (AMD EPYC).", "Together these used 15 vCPU-minutes."]}}